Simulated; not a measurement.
{"step": "Ru(dmbd)(CO)3* → Ru(dmbd)(CO)2* + CO*", "covered_by": "dmbd*, 2 in the cell, or 1.2 a nm²", "abbreviations": {"dmbd": "2,3-dimethylbutadiene, C6H10"}, "face": "Ru(10-15)", "about": "Part of a network of reactions for the thermal atomic layer deposition of Ru on itself. The slab was cut from the crystal at rev-vdW-DF2's lattice (a = 2.711, c = 4.276 Å), and is 7.2 Å thick, with its lowest 50% of atoms held. It has narrow (0001) terraces, between steps of both close-packed sorts. In rev-vdW-DF2's tests of this slab with Cl, CO and an adatom, a finer k-mesh than the energies' moved an energy of adsorption by up to 0.01 eV (0.6%), a wider cell (where the site was the same) by 0.01 eV (0.6%), and more held layers by 0.13 eV (7.0%), where the percentages are of those energies' mean size.", "method": "Plane-wave PAW DFT in our DFT code. rev-vdW-DF2 made the structures and vibrations, from starts that learned potentials proposed, and r²SCAN+rVV10, optB88-vdW and RPBE are single points on those structures. optB88-vdW is close kin to rev-vdW-DF2, so their agreement shows little. RPBE has no dispersion, so it binds large fragments too weakly, to the slab and to each other. A star marks what is adsorbed. Energies are electronic, with no zero-point energy unless they say so. PET-MAD ran with D3 dispersion. The slab is Ru100, with its lowest 50 atoms held, in a cell of 1.69 nm² by 25 Å, with a dipole correction. Its k-mesh is 2×2 shifted for structures and 2×2 shifted for energies, which are extrapolated from a Gaussian smearing of 0.2 eV. Each energy had a search for lower electronic states. rev-vdW-DF2's also tested for a magnet, and the other methods have spin only where it found one. In a bond or a structure the slab's atoms are marked (s) and the layer's (l), and z is from the slab's highest atom under the layer alone. Atoms count as bonded within 1.22 times the sum of their covalent radii plus 0.1 Å, and hollows of different stacking aren't told apart. Wavenumbers are with the slab held still, so by the reduced mass the stretch of a bond to one of its atoms is too low, by up to about half where that atom is much the lighter. The layer is held still too, so the stretch of a heavy atom's bond to one of its light atoms can be several times too low. The layer's copies are spectators, and whatever the equation names is added to them. Every structure has that same count, which stay whole on the slab but are arranged anew, and its energy is taken against the layer alone, as its own search arranged it, which needn't be the lowest way. What is added can squeeze the spectators into the rest of a small cell, which can cost more than on a wide face at this coverage. Only a metal atom that is added, bare or in a complex, may bond to spectators, and not if one of its ligands is their like. Any other bond to one counts as another species, and so as another step. Whether such a layer would form, or last at a process's temperature, isn't tested here. Each reactant and product is at its lowest found, in a cell of its own with the whole layer. But Ru(dmbd)(CO)3* was sought by landing the free molecule, so a lower form may lie behind a barrier. A path may pass through such a form, and the values still count from the given one.", "the_layer_alone_in_rev-vdW-DF2": {"copies_by_their_bonds": {"C to 1 Ru (×3); C to 2 Ru": 1, "C to 1 Ru (×2); C to 2 Ru (×2)": 1}}, "search": "The learned potential PET-MAD began 18 scans and 40 guesses with the bonds half made, tried tops in 64 further arrangements of the spectators, and refined the lowest. A further search put DFT's top on the clean face among the spectators. DFT tried only the lowest few paths, and a lower one may exist. Moves between sites, of the spectators too, are taken to be faster than the step.", "known_errors": ["Against 15 barriers of small molecules on Ru, Rh, Ir and NiAl, derived from measurements (three are those of functionals that match molecular beams, one of them RPBE), the mean absolute error was 0.41 eV (46% of the mean size) in rev-vdW-DF2, 0.50 (55%) in r²SCAN+rVV10, 0.35 (39%) in optB88-vdW and 0.16 (18%) in RPBE. On average rev-vdW-DF2 put the 7 from the gas 0.56 eV (77%) too low, the 5 splittings on the surface 0.29 eV (31%) too low and the 3 recombinations 0.28 eV (22%) too high. In rev-vdW-DF2, 29 differences between them of over 0.2 eV (0.87 on average) were 58% off, and 86% had the right sign. So rev-vdW-DF2 missed our pass mark (0.2 eV and 25%, with differences under 50% off and 85% right in sign). RPBE met it. Trends between faces are barely tested. No measured case had a halogen, a precursor or a large ligand, or was on Mo or a silicide.", "In all 26 whole reactions that were checked against tabulated enthalpies (of metal halides, carbonyls and RuO₄), all four methods put the way from the gaseous precursor to the film too far uphill, by a mean 1.6 to 1.9 eV a molecule (47% to 57% of the mean size). Their spread doesn't show this error, and how it's shared among the steps is unknown.", "That check is of clean faces. Among spectators only two values were checked, water's binding among O on Ru and CO's barrier to burning among O on Rh (with 0.44 of a layer, against the measured 0.5), and the mean absolute error was 0.18 eV (20% of the mean size) in rev-vdW-DF2, 0.33 (37%) in r²SCAN+rVV10, 0.18 (21%) in optB88-vdW and 0.27 (30%) in RPBE. These are too few for a pass.", "A lower arrangement may exist. A fragment that is no step's reactant has seldom had such a start.", "Of 161 random states and tops on covered faces, a search twice as long from another seed found one lower by over 0.1 eV for 29 (18%), by 1.12 eV at most, and only a higher one for 25. It found one for 1 of the 2 that had none.", "In 14 random cases with no spin in the narrower cells, VASP's r²SCAN+rVV10 gave the saddles' heights over their two ends within 0.008 eV of this program's on average (1.0% of their mean size), and 0.04 eV at worst."], "outcome": "On the lowest proposed path DFT couldn't converge this step's saddle, so the barrier is only an estimate, which may be too high or too low. The top is no stationary point: DFT relaxed it with its reacting coordinates held where PET-MAD's path was highest, and with springs on any other bond within the adsorbate that was about to part. ", "top_above_the_reactants_eV": {"clean": {"rev-vdW-DF2": 0.03, "r²SCAN+rVV10": -0.04, "optB88-vdW": 0.09, "RPBE": 0.25}}, "top_above_the_free_molecule_eV": {"clean": {"rev-vdW-DF2": -4.82, "r²SCAN+rVV10": -5.64, "optB88-vdW": -4.58, "RPBE": -1.64}}, "entrance": "PET-MAD pressed the molecule through the layer onto the slab and lifted it off in several ways, and DFT relaxed only the highest point of the lowest one or two, with the height of its centre held and springs that keep its bonds from stretching far, which can raise it. A point whose layer then moved by over 0.8 Å is passed over, so the easiest way in may be lower. It lay 6.0 Å from the slab, and at -0.11 eV against the free molecule in rev-vdW-DF2. So no clear barrier over the gas was seen, but the potential may hide one further in. The layer moved by up to 0.4 Å in that relaxation, so a point further in may lie higher.", "in_rev-vdW-DF2": {"apart": {"Ru(dmbd)(CO)3*": "Ru to 5 Ru; C to 2 Ru (×2); C to 1 Ru (×2); C to 3 Ru; O to 1 Ru"}, "at_the_top": {"bonds_to_the_slab_Å": {"Ru1–Ru(s)": [2.67, 2.72, 3.07], "C18–Ru(s)": [2.06, 2.29, 2.35], "O19–Ru(s)": [2.13], "C20–Ru(s)": [1.95, 2.24], "C22–Ru(s)": [2.01], "O23–Ru(s)": [2.1]}, "own_bonds_Å": {"Ru1–C2": 2.21, "Ru1–C5": 2.24, "C2–C5": 1.43, "C5–C6": 1.5, "Ru1–C10": 2.23, "C5–C10": 1.43, "Ru1–C11": 2.17, "C10–C11": 1.44, "C10–C14": 1.5, "Ru1–C18": 2.08, "C18–O19": 1.26, "C20–O21": 1.19, "Ru1–C22": 1.95, "C22–O23": 1.24}, "bader_charge_e": -1.28, "bader_charges_e": {"Ru1": 0.61, "C2": -0.14, "C5": -0.07, "C6": 0.03, "C10": -0.07, "C11": -0.11, "C14": 0.04, "C18": 0.33, "O19": -1.08, "C20": 0.66, "O21": -1.13, "C22": 0.57, "O23": -1.15}, "work_function_eV": {"the_layer_alone": 4.11, "with_it": 4.01}, "wavenumbers_cm-1": "20i 53 73 82 90 104 133 136 148 160 177 179 207 212 218 229 311 318 330 354 357 370 388 408 415 426 435 464 477 496 517 571 584 718 767 809 896 907 945 972 977 985 1006 1016 1170 1265 1330 1341 1362 1366 1402 1421 1424 1443 1456 1461 1461 1471 1746 2928 2932 2995 3012 3024 3027 3052 3054 3100 3113", "to_the_nearest_spectators_Å": ["O19–H(l) 2.27", "O21–H(l) 2.39"], "structure_Å": "Ru1 0.00 0.00 1.73; C2 -0.26 1.65 3.17; H3 0.74 2.04 3.39; H4 -1.01 2.42 2.96; C5 -0.73 0.45 3.80; C6 -2.11 0.34 4.38; H7 -2.57 -0.64 4.21; H8 -2.04 0.49 5.47; H9 -2.77 1.11 3.98; C10 0.20 -0.64 3.85; C11 1.49 -0.40 3.27; H12 2.14 -1.27 3.12; H13 2.02 0.53 3.46; C14 -0.19 -1.96 4.46; H15 0.57 -2.73 4.25; H16 -0.26 -1.84 5.56; H17 -1.16 -2.33 4.11; C18 0.34 -1.96 1.12; O19 0.60 -3.02 1.75; C20 -2.75 -0.46 1.08; O21 -3.45 -0.91 1.93; C22 1.27 1.23 0.91; O23 2.21 1.89 1.36; Ru(s) 0.31 0.87 -0.83; Ru(s) -2.23 0.97 -0.15; Ru(s) -1.19 -1.45 -0.18; Ru(s) 1.54 -1.56 -0.86; Ru(s) 0.27 -3.82 -0.20; Ru(s) 3.60 2.62 -0.03; H(l) 2.03 -4.72 2.22; H(l) -5.12 -2.60 2.21"}}, "notes": ["The two faces' tops are bound in unlike ways, so their difference includes a change of path.", "Where a top lies below the reactants or the products, the barrier is only the rise to the higher of those."], "doubts": ["Some of these results are doubtful; see the notes after them."], "notes_on_the_results": {"doubts": ["In rev-vdW-DF2 1 of 5 starts of Ru(dmbd)(CO)3* didn't stay as they were. The lowest of those became Ru(dmbd)(CO)* + 2 CO*, 0.30 eV below the given state, which may be short-lived.", "On PET-MAD 18 of 112 starts of Ru(dmbd)(CO)3* on the clean face broke up, so it may split as it lands. Its state is only the lowest that stayed whole."]}, "run_times": ["a search for a fragment's layers with the learned potential PET-MAD (180 atoms): 2,942 s on 16 vCPUs (AMD EPYC).", "anneals by molecular dynamics, and relaxations with a learned potential, and not DFT (132 atoms): 115 s on one shared H100.", "relaxations with a learned potential, and not DFT (132 atoms): 2 s on one shared H100.", "rev-vdW-DF2 relaxation of a slab in our DFT code, 4 runs (132 atoms): 190 to 670 s each on 16 vCPUs (AMD EPYC, Intel Xeon).", "rev-vdW-DF2 single point on a slab in our DFT code, with a search for lower electronic states, 3 runs (132 to 155 atoms): 56 to 687 s each on 16 vCPUs (AMD EPYC).", "a search for a fragment's poses with the learned potential PET-MAD (123 atoms): 3,363 s on 16 vCPUs (Intel Xeon).", "a search for a step's saddles with the learned potential PET-MAD, 3 runs (123 to 155 atoms): 2,330 to 3,713 s each on 16 vCPUs (AMD EPYC, Intel Xeon).", "a search for a fragment's poses among spectators with the learned potential PET-MAD (155 atoms): 3,498 s on 16 vCPUs (Intel Xeon).", "rev-vdW-DF2 search for a saddle and its ends in our DFT code, with the learned potential PET-MAD choosing the steps (155 atoms): 11,206 s on 16 vCPUs (Intel Xeon).", "r²SCAN+rVV10 single point on a slab in our DFT code, with a search for lower electronic states, 2 runs (132 to 155 atoms): 329 to 345 s each on 16 vCPUs (AMD EPYC).", "optB88-vdW single point on a slab in our DFT code, with a search for lower electronic states, 2 runs (132 to 155 atoms): 70 to 97 s each on 16 vCPUs (AMD EPYC).", "RPBE single point on a slab in our DFT code, with a search for lower electronic states, 2 runs (132 to 155 atoms): 42 to 68 s each on 16 vCPUs (AMD EPYC).", "rev-vdW-DF2 force constants of an adsorbate by finite differences in our DFT code, 4 runs (155 atoms): 1,374 to 2,828 s each on 16 vCPUs (AMD EPYC, Intel Xeon)."]}